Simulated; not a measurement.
{"formula": "TlSbBr4", "space_group": "C2/c", "property": "effective masses", "method": {"name": "r²SCAN+rVV10 without spin–orbit coupling or phonons, as the bare bands' conductivity masses, averaged over each edge's carriers at 300 K", "program": "The DFT code and BoltzTraP2 26.3.1", "known_error": "In our tests against HSE06 with spin–orbit coupling, r²SCAN's mean masses were 8% off for the electrons of 12 semiconductors and 13% off for the holes of nine, which were mostly too light."}, "notes": ["A carrier's mass is the harmonic mean over directions.", "The distance to the next band is the least at one k-point, among the states within 0.1 eV of the edge.", "Spin–orbit coupling on its heavy atoms can change the masses markedly.", "Coordinates of k are in the reciprocal axes of the conventional cell.", "The remaining notes are on the crystal's structure and ground state.", "Without spin–orbit coupling, the gap in r²SCAN+rVV10 of a halide of Tl or Pb is typically about 10% too narrow."], "caution": "The crystal's structure or ground state is in some doubt; see the notes after the results.", "structure": {"cell": {"a": 9.394, "b": 14.56, "c": 6.664, "beta": 117.62}, "sites": [["Tl", "4e", 0, 0.1131, 0.25], ["Sb", "4e", 0, 0.4352, 0.25], ["Br", "8f", 0.2793, 0.4272, 0.1964], ["Br", "8f", 0.1115, 0.318, 0.5721]], "relaxed_in": "r²SCAN+rVV10", "starting_structure": "a calculated one from the Alexandria database"}, "values": {"electron_mass_mₑ": 0.75, "electron_masses_by_direction_mₑ": {"at 15° from the normal to the ab plane": 0.5, "along b": 0.61, "at 15° from a": 3.0}, "electron_density_of_states_mass_mₑ": 1.6, "effective_density_of_conduction_states_at_300_K_per_cm3": 5.1e+19, "conduction_bottom_at": "near k = (0.42, 1, −0.21)", "distance_to_the_next_conduction_band_eV": 0.41, "hole_mass_mₑ": 1.4, "hole_masses_by_direction_mₑ": {"at 10° from the normal to the bc plane": 0.69, "at 10° from c": 1.9, "along b": 5.8}, "hole_density_of_states_mass_mₑ": 3.5, "effective_density_of_valence_states_at_300_K_per_cm3": 1.6e+20, "valence_top_at": "near k = (0.56, 0.07, −0.09)", "distance_to_the_next_valence_band_eV": 0.0}, "ground_state": {"method": "r²SCAN+rVV10", "program": "dft", "energy_above_hull_meV_per_atom": 26, "magnetic_order": "none"}, "notes_on_the_results": {"notes": ["The remaining notes are on the crystal's structure and ground state.", "The crystal's relaxation moved far from the starting structure."]}, "run_times": {"this_property": ["r²SCAN+rVV10 single point with band energies, 6 runs (12 atoms, 24 k-points): from 7 s (bands at 54 k-points) to 42 s (bands at 263 k-points) on 16 vCPUs, summing to 94 s.", "r²SCAN+rVV10 single point with band energies (12 atoms, 24 k-points, bands at 1 k-point): 7 s on 4 vCPUs (AMD EPYC).", "BoltzTraP2, band interpolation and Boltzmann transport (12 atoms, 5 bands, 573 irreducible k-points): 28 s on 4 vCPUs (AMD EPYC).", "Together these used 27 vCPU-minutes."]}}